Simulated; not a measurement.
{"formula": "C26H36B10O8", "space_group": "P-1", "property": "refractive index and optical absorption", "method": {"name": "r²SCAN+rVV10 by independent particles, moved to HSE06's gap, without excitons, local fields, phonons or spin–orbit coupling", "program": "dft", "known_error": "In our tests on three crystals of molecules or rare-gas atoms the refractive index was 6 to 9% too high, partly because their relaxed cells are denser than the measured ones."}, "notes": ["The onsets rest on HSE06's gap, which is too narrow in such crystals, and leave out excitons, which lower a real edge and so take back much of that error, or reverse it. In our two tests, that gap lay 0.3 and 0.4 eV above the measured edge of absorption.", "Coordinates of k are in the reciprocal axes of the conventional cell.", "The remaining notes are on the crystal's structure and ground state.", "In a crystal of molecules, the gap in r²SCAN+rVV10 was typically 35 to 45% narrower than by G₀W₀ in our tests."], "values": {"refractive_index_at_long_wavelengths": 1.76, "electronic_permittivity": 3.09, "refractive_index_at_589_nm": 1.8, "refractive_index_at_589_nm_by_polarisation": {"at 26° from a": 1.62, "at 35° from b": 1.87, "at 24° from c": 1.89}, "birefringence_at_long_wavelengths": 0.24, "birefringence_at_589_nm": 0.272, "abbe_number": 26, "onset_of_direct_absorption_at_1_per_μm_eV": 4.54, "onset_above_band_gap_eV": 0.1, "onset_of_direct_absorption_at_10_per_μm_eV": 4.58, "direct_absorption_at_589_nm_per_μm": 0, "efficiency_of_an_ideal_solar_cell_0.5_μm_thick_by_direct_absorption_percent": 0.0}, "structure": {"cell": {"a": 6.887, "b": 10.429, "c": 10.804, "alpha": 111.12, "beta": 95.35, "gamma": 103.35}, "sites": [["C", "2i", 0.0561, 0.4896, 0.3599], ["C", "2i", 0.1191, 0.3474, 0.1306], ["C", "2i", 0.1205, 0.4792, 0.2281], ["C", "2i", 0.1712, 0.1967, 0.9069], ["C", "2i", 0.1841, 0.34, 0.0104], ["C", "2i", 0.1893, 0.6027, 0.2038], ["C", "2i", 0.2043, 0.0698, 0.6828], ["C", "2i", 0.2539, 0.4641, 0.9874], ["C", "2i", 0.2565, 0.5955, 0.0845], ["C", "2i", 0.3134, 0.1016, 0.5781], ["C", "2i", 0.3268, 0.7248, 0.0543], ["C", "2i", 0.3595, 0.0978, 0.2404], ["C", "2i", 0.37, 0.9718, 0.1205], ["H", "2i", 0.0517, 0.7502, 0.4408], ["H", "2i", 0.0416, 0.0174, 0.6434], ["H", "2i", 0.0665, 0.2486, 0.1452], ["H", "2i", 0.1752, 0.764, 0.7306], ["H", "2i", 0.1894, 0.7057, 0.2769], ["H", "2i", 0.2037, 0.0866, 0.2567], ["H", "2i", 0.2538, 0.1735, 0.5432], ["H", "2i", 0.2637, 0.3317, 0.3925], ["H", "2i", 0.2663, 0.0015, 0.7216], ["H", "2i", 0.2659, 0.9559, 0.0304], ["H", "2i", 0.3059, 0.5046, 0.7029], ["H", "2i", 0.2945, 0.0019, 0.4911], ["H", "2i", 0.304, 0.4599, 0.8945], ["H", "2i", 0.4029, 0.6452, 0.4931], ["H", "2i", 0.4114, 0.1943, 0.2204], ["H", "2i", 0.4576, 0.1108, 0.3322], ["H", "2i", 0.4757, 0.1512, 0.6192], ["H", "2i", 0.4768, 0.0179, 0.9007], ["B", "2i", 0.0293, 0.6488, 0.4689], ["B", "2i", 0.1072, 0.6574, 0.6324], ["B", "2i", 0.155, 0.3991, 0.4421], ["B", "2i", 0.1856, 0.5026, 0.6162], ["B", "2i", 0.2397, 0.5883, 0.504], ["O", "2i", 0.1149, 0.085, 0.9214], ["O", "2i", 0.2265, 0.2052, 0.7932], ["O", "2i", 0.3092, 0.8439, 0.1498], ["O", "2i", 0.3922, 0.7226, 0.9533]], "relaxed_in": "r²SCAN+rVV10", "starting_structure": "a measured one from the Crystallography Open Database"}, "ground_state": {"method": "r²SCAN+rVV10", "program": "dft", "energy_above_hull_meV_per_atom": 311, "magnetic_order": "none"}, "notes_on_the_results": {"notes": ["Every transition is moved up by 0.76 eV, which makes the least direct gap 4.54 eV, as in HSE06. The band gap in HSE06 is 4.44 eV, and without phonons nothing is absorbed between the two.", "The transition across r²SCAN+rVV10's least direct gap, at the zone-boundary point k = (0.5, −0.5, 0.5), is allowed: its Kane energy 2|p|²/m is 1.04 eV, as a mean over polarisations.", "Some polarisation reaches 1 per μm at 4.54 eV, and at 4.94 eV all of them do, a spread of 0.40 eV. The first polarisation lies at 12° from b and the last at 27° from a, 80° apart.", "Up to 12 eV, the mean ε₂, smoothed by 0.1 eV, has 6 peaks, of which the lowest in energy and the most prominent are 3.1 at 5.3 eV, 2.5 at 8.0 eV, 2.2 at 9.0 eV and 3.3 at 11.0 eV."]}, "run_times": {"this_property": ["HSE06 single point with band energies (80 atoms, 12 k-points, bands at 6 k-points): 39 s on 32 vCPUs (Intel Xeon).", "r²SCAN+rVV10 single point with independent-particle optics (80 atoms, 36 k-points, 287 bands, k·p interpolation between the k-points): 2.0 min on 16 vCPUs (Intel Xeon).", "r²SCAN+rVV10 single point with independent-particle optics (80 atoms, 36 k-points, 1 k-point for the optics, 115 empty bands): 74 s on 16 vCPUs (Intel Xeon).", "Together these used 73 vCPU-minutes."]}}